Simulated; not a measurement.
{"formula": "ZrVSi", "space_group": "P4/nmm", "property": "orbital make-up of the electronic states", "method": {"name": "r²SCAN, with Löwdin's projections of the states", "program": "our DFT code", "known_error": "In our tests on 61 crystals, our DFT code and VASP agreed within 0.05 eV on a centre and 1 point on a share nine times in ten, but another choice of orbitals often changes a share by 10 to 60% of itself, and typically moves a centre by 0.1 eV, or by 0.3 for an early metal's d and 0.7 for a metal's p."}, "notes": ["Our DFT code projects the states on free atoms' orbitals, made orthogonal by Löwdin's method, and our own script averages over energy, so counts and shares are approximate.", "A shell's centre is the mean energy of the middle 80% of its filled states, over all its element's atoms, and its marks are the means around their 10% and 90% points. Its count includes its share of the bonds, so a formally empty shell has one too.", "Energies are from the Fermi level, and states are counted down to −17 eV. A shell may have gaps between its marks, so its centre is a mean and needn't be a level. Weight in a distant band can pull a mark far out, and the centre too.", "Densities of states are of both spins, and are converged to about 5%, except beside narrow peaks and in dips. Those at the Fermi level are averaged over about 0.1 eV, so beside a steep edge they take in its tail.", "The rest of the states lies in shells that aren't named, such as most elements' outer s, or in no orbital, as between the atoms. Most metals' empty p shells aren't projected on, so their neighbours' counts and shares take in part of that weight."], "caution": "The crystal's structure or ground state is in some doubt; see the notes after the results.", "structure": {"origin_choice": 2, "cell": {"a": 3.678, "c": 7.233}, "sites": [["Zr", "2c", 0.25, 0.25, 0.3591], ["V", "2a", 0.75, 0.25, 0], ["Si", "2c", 0.25, 0.25, 0.756]], "relaxed_in": "r²SCAN", "starting_structure": "a measured one from the Crystallography Open Database"}, "values": {"filled_shells": {"Zr 4d": {"electrons_per_atom": 3.2, "centre_eV": -1.88, "lower_mark_eV": -5.5, "upper_mark_eV": -0.5}, "V 3d": {"electrons_per_atom": 4.0, "centre_eV": -1.58, "lower_mark_eV": -3.8, "upper_mark_eV": -0.5}, "Si 3p": {"electrons_per_atom": 3.1, "centre_eV": -2.95, "lower_mark_eV": -4.6, "upper_mark_eV": -1.3}}, "states_at_the_fermi_level_per_eV_per_atom": 0.43, "mean_states_per_eV_per_atom_in_ranges_from_the_fermi_level": {"−1.5 to 0 eV": 1.08, "−0.3 to 0 eV": 0.45, "0 to 0.3 eV": 0.44, "0 to 1.5 eV": 0.63}, "shares_at_the_fermi_level_percent": {"V 3d": 56, "Zr 4d": 35, "Si 3p": 4, "the rest": 5}, "states_at_the_fermi_level_per_eV_per_atom_of_its_element": {"Zr 4d": 0.46, "V 3d": 0.72, "Si 3p": 0.057}}, "ground_state": {"method": "r²SCAN", "program": "our DFT code", "energy_above_hull_meV_per_atom": 0, "magnetic_order": "antiferromagnetic", "kind_of_order_is_decided_in_this_method": false}, "notes_on_the_results": {"notes": ["Within 1.5 eV of the Fermi level the density of states, per eV and atom and averaged over about 0.1 eV, is highest (2.03) at −1.35 eV. It stays above half of that from −1.53 to −0.53 eV. Within 1.5 eV of the Fermi level it is lowest (0.39) at +0.40 eV.", "The remaining notes are on the crystal's structure and ground state.", "The magnetic order is undecided, since the lowest states are too close to rank with confidence. Only some starts reach its moments, and DFT often gives such a metal moments that the real one lacks, so this one's may not be real."]}, "run_times": {"this_property": ["Our DFT code, r²SCAN single point with density of states (12 atoms, 300 k-points, 1,620-point k-mesh for the density of states, spin-polarised): 16 s on 16 vCPUs (AMD EPYC)."]}}